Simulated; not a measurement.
{"formula": "CaP4O11", "space_group": "Cmce", "property": "point defect", "of": {"defect": "F on O's site", "site": ["O", "8f", 0, 0.1339, 0.3969]}, "method": {"name": "HSE06 supercell at one k-point, with the atoms held where r²SCAN left them after a search in PBEsol, and corrected for its size", "program": "VASP 6.6.1, with our DFT code for the band gap and the permittivities, and pydefect 0.10.1 for the correction"}, "notes": ["Only the nearest neighbours are listed, so longer bonds may be left out.", "The remaining notes are on the crystal's structure and ground state.", "The gap in r²SCAN is typically 20 to 30% too narrow, by our tests."], "caution": "Some of these results are doubtful; see the notes after them.", "values": {"host_band_gap_eV": 7.4, "stable_charges": [1, -1], "transition_levels": [{"charges": "+1/-1", "above_valence_band_eV": 4.33, "below_conduction_band_eV": 3.08}]}, "structure": {"cell": {"a": 12.715, "b": 12.182, "c": 12.708}, "sites": [["Ca", "8f", 0, 0.2335, 0.0281], ["P", "8d", 0.1792, 0, 0], ["P", "8f", 0, 0.094, 0.2876], ["P", "16g", 0.1736, 0.0619, 0.6622], ["O", "8e", 0.25, 0.3905, 0.25], ["O", "8f", 0, 0.1339, 0.3969], ["O", "8f", 0, 0.1667, 0.1958], ["O", "16g", 0.0979, 0.0096, 0.2697], ["O", "16g", 0.1251, 0.1047, 0.9788], ["O", "16g", 0.1266, 0.1502, 0.601], ["O", "16g", 0.2386, 0.0238, 0.403]], "relaxed_in": "r²SCAN", "starting_structure": "a calculated one from the Materials Project"}, "ground_state": {"method": "r²SCAN", "program": "our DFT code", "energy_above_hull_meV_per_atom": 0, "magnetic_order": "none"}, "notes_on_the_results": {"notes": ["Charges from +1 to −1 were calculated, in a supercell of 128 atoms whose images lie 12.2 Å apart. There, at one mean-value k-point, away from Γ, VASP relaxed 13 defect structures with PBEsol, and then, with r²SCAN, the best at each charge that the defect held. A relaxation stops, often at its first step in the second functional, once it is predicted to gain under 4 meV more in the first or 8 meV in the second, and that gain is counted. One that runs out of steps may have up to 50 meV left. The size correction (after Kumagai and Oba) uses a static permittivity of 3.9 to 5.7 by axis. Of three sites it is on the one that is lowest at a charge of +1, by 0.25 and 1.51 eV in PBEsol. Its other charges were started only there, and on another site its levels may differ. Of the seven sites that O has, only three were calculated.", "VASP then ran HSE06 on three of the defect's structures and on the perfect cell, with the atoms held. Those are the states that were stable in r²SCAN or might become so, and the hybrid hasn't tested any other charge. The valence-band top is the perfect cell's highest level, moved by r²SCAN's step from its k-point to the true top, and the gap of 7.4 eV is HSE06's by our DFT code.", "As the Fermi level rises through the gap, the defect's charge goes from +1 to −1. (+1/−1) lies 4.33 eV above the valence-band top and 3.08 eV below the conduction-band bottom. It takes more than one electron at once (negative U), and there the charge 0 lies 0.50 eV higher.", "Counting from the valence-band top, the study from r²SCAN's energies, in the same gap, has (+1/−1) at 4.24 eV.", "At a charge of +1, it has 1 P at 1.55 Å, where O had 1 P at 1.47 Å. At a charge of −1, it has 1 P at 1.76 Å and 1 Ca at 2.36 Å, where O had 1 P at 1.47 Å and 1 Ca at 2.32 Å, and lies 1.6 Å off the site.", "HSE06 often makes so wide a gap too narrow, by a few tenths of an eV or, in the widest, by over 2 eV, so levels may lie further from one edge or both than is given, and one just inside the true gap may be missed."], "on_the_method": {"known_error": "Twenty donors' levels were 0.13 eV from measured ones on average, but the eight deeper than 0.1 eV were 0.3 off and the worst 1.2."}}, "run_times": {"this_property": ["Our DFT code, r²SCAN single point (64 atoms, 16 k-points): 17 s on 16 vCPUs (Intel Xeon).", "Our DFT code, HSE06 single point with band energies (64 atoms, 8 k-points, bands at 1 k-point): 4.5 min on 32 vCPUs (Intel Xeon).", "Our DFT code, r²SCAN single point with band energies (64 atoms, 32 k-points, bands at 4 k-points): 11 s on 16 vCPUs (AMD EPYC).", "Our DFT code, r²SCAN DFPT Γ-point phonons, permittivity and Born charges with their ground state (64 atoms, 16 k-points, further k-points of its own for the field's response): 9.6 min on 16 vCPUs (Intel Xeon).", "pydefect, finite-size charge corrections, 14 runs: 2 to 3 s each on 4 vCPUs (AMD EPYC), summing to 34 s.", "Its runs, timed or not, include those on the perfect crystal, and the semilocal search for the defect's structures."]}}